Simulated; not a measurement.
{"property": "capture of carriers at a defect's level", "host": "crystalline InGaZnO₄, with Ga and Zn ordered in rows", "formula": "InGaZnO4", "space_group": "P2/m", "defect": "Al on a site of Ga next to a vacancy of Ga", "symbol": "Al_Ga–v_Ga", "level": "(0/-1)", "series": ["Capture at the levels of Al_Ga–v_Ga in crystalline InGaZnO₄, with Ga and Zn ordered in rows", "Capture at the (0/-1) level of Al_Ga in crystalline InGaZnO₄, with Ga and Zn ordered in rows, alone and with a neighbouring defect", "Capture at the (0/-1) level of v_Ga in crystalline InGaZnO₄, with Ga and Zn ordered in rows, alone and with a neighbouring defect"], "method": "Every value is calculated by DFT, and not measured, in our plane-wave PAW DFT code. Each is under its method's name: the screened hybrid HSE06; DD-r²SCAN, which is r²SCAN with a share of 1/ε∞ = 0.247 of unscreened exact exchange; the middle-range hybrid HISS; or plain r²SCAN, whose gap is too narrow. The cell has 168 sites, on r²SCAN's lattice, with one mean-value k-point and smooth cutoffs centred on 510 eV (HSE06 and HISS) and 540 eV (DD-r²SCAN and r²SCAN). Each charge's start came from a search of many sites, shapes and spins in r²SCAN and HSE06, on an earlier build. HSE06 relaxed those starts. To find two states that a downhill path joins, one charge's structure is then given the other charge and relaxed. Each method relaxed both states at those spins, and followed each along the line through the minima, with closed shells kept unpolarised. Lower electronic states were searched for at both minima's structures, and not at the other points. The points take a looser SCF tolerance than the default, which moved a test's energy by under 0.2 meV. Where the carrier leaves its orbital on the defect, the difference of the two curves is extended as a straight line. Levels have Kumagai and Oba's correction (Phys. Rev. B 89, 195205), and count from that method's own band edges. The ions beyond the cell are added, as a second vibration that a point charge displaces, to the relaxation energies, Huang–Rhys factors, light, barriers and cross-sections. Cross-sections follow Alkauskas, Yan and Van de Walle (Phys. Rev. B 90, 075202), on each method's anharmonic curves. All take HSE06's electron–phonon coupling with the bands within 26 meV of the edge, uncorrected for the cell's charge, and a point charge's Sommerfeld factor at HSE06's harmonic mean mass. That analysis is by our own code. There is no spin–orbit coupling, dispersion term, vibrational entropy or narrowing of the gap by vibrations.", "lab_check": {"result": "This kind missed most of the marks that were set before it was compared with measurements. Only its levels passed. The figures are HSE06's, mostly for Si, Ge and GaN, and no gate oxide or silicon nitride was checked.", "levels": "Passed in HSE06 and DD-r²SCAN, and missed in the other two. 55 of 57 were found, and missed by 0.13 eV on average (10% of the gap), and by up to 0.67. DD-r²SCAN's missed by 0.13, HISS's by 0.18 and r²SCAN's by 0.28. Differences within a host missed by 0.14 eV, which is 90% of their mean size, though those over 0.2 eV had the right sign in 93% of pairs. The only three in oxides (Ga₂O₃ and ZnO) were all about 0.4 eV too shallow (34 to 71% of their depth). HSE06's gaps of GaN and AlN are 8% too narrow, and the other hybrids' 5 to 16% too wide. Oxides' gaps may be further off.", "relaxation_energies": "Missed. 20 were too large by 0.17 eV on average (53% of the measured mean), as an offset and not a factor, and the other hybrids' were larger still. In GaN about 0.07 eV of that comes from how the measured ones are defined. Changes within a host were good to 28%, and those over 0.1 eV had the right sign in 96% of pairs. Ten phonon energies were 37% too low, largely as they leave out the ions beyond the cell.", "light": "Missed. All 16 energies were too low, by 0.45 eV on average (17%; DD-r²SCAN's missed by 12% and HISS's by 11%) and by up to 1.3 in ZnO, though changes over 0.2 eV within a host all had the right sign. Ten widths in GaN were within 11% on average, but their order was unreliable.", "cross_sections": "Missed badly. 30 of 44 got a value. The 16 that release under three times their relaxation energy were off by a median factor of 10, and by up to 10⁵. The other 14 were off by a median factor of about 6,000, and by up to 10¹⁰ or more, nearly all too low, as were all 7 at attractive centres.", "barriers": "Missed. The cross-sections' own had a value for only 11, which missed by 0.02 eV on average, or as much as their size. Of the 16 classical barriers on the curves, 8 were under 0.1 eV, and the rest were 0.12 to 2.3 eV. So a high barrier or a small cross-section here doesn't show that the real capture is slow."}, "known_error": "A random sample, of 69 levels of 25 defects, was repeated in HSE06 in a cell about twice as large, at one k-point. In gaps over 2 eV the levels moved by 0.3% of the gap on average, the relaxation energies by 1.5% of their mean and the barriers by 5% of theirs. In narrower gaps those were 1.3%, 7% and 27%, the last mostly in a few cases. Cross-sections typically moved under twofold, but at worst by over 10⁵ (in Ge). By the later, fuller set of those repeats, about one in nine distances between the minima, and one in seven Huang–Rhys factors, moved by 10% or more. Searching 26 crossings in all coordinates changed their barriers by about 20% of their mean, and lowered 5 by over 0.1 eV. In a small cell, VASP's HSE06 repeated 172 sums of the two relaxation energies to 0.3% of their mean in the wider gaps, and to 0.5% in the narrower. In one more it ended in another electronic state, and was 55% higher. A barrier that rests on an extended curve is rough. Searching 61 defects again, with three times the random moves, found a lower state at 7 of their 183 stable charges (4%).", "definitions": "Q is the mass-weighted distance along the straight line from the higher charge's minimum (x = 0) to the lower's (x = 1). A charge's relaxation energy is its energy at the other's structure above its own minimum. Its phonon energy is from the cell's curvature along Q about that minimum, and its Huang–Rhys factor counts the phonons in its relaxation. A barrier on the curves is the least classical energy at which the two states meet, with the carrier at its band's edge. Tunnelling or a crossing off the line can make a real activation energy far lower, and a repulsive centre's field adds to it. Marcus's is (released − λ)²/4λ, for the mean relaxation energy λ, where the two are within twofold. A capture is inverted if it releases more than the final charge's relaxation energy. Light's energies are vertical ones, between the level and that band's edge. They're given where they lie in the gap and both charges keep the carrier on the defect, and don't show that it glows. A width is at half height, for a Gaussian. It takes one vibration along the line for all those in the cell, and so is narrower than they would give wherever soft and stiff ones both take part. A cross-section is for direct capture by many phonons alone, into one final structure, and is the coefficient over √(3kT/m), with the density-of-states mass. It leaves out capture through excited or hydrogen-like states, other vibrations, Auger capture and light, so a real one can be far larger. The carrier is taken to be in its band, though many oxides trap holes by themselves. A host's atom between the sites, with an empty site beside it, has sometimes just swung aside by about 1 Å, with its bonds whole. A small v is a vacancy.", "notes_with_values_in_HSE06_unless_they_name_another_method": ["Some of these results are doubtful; see the notes after them."], "band_gap_eV": {"HSE06": 3.02, "DD-r²SCAN": 4.08, "HISS": 4.04, "r²SCAN": 1.79}, "level_above_valence_band_eV": {"HSE06": 1.87, "DD-r²SCAN": 2.46, "HISS": 2.45, "r²SCAN": 0.81}, "distance_between_the_minima_u½Å": {"HSE06": 4.48, "DD-r²SCAN": 4.25, "HISS": 3.64, "r²SCAN": 4.78}, "longest_move_of_an_atom_Å": {"HSE06": 0.37, "DD-r²SCAN": 0.36, "HISS": 0.29, "r²SCAN": 0.4}, "part_of_each_relaxation_energy_from_ions_beyond_the_cell_eV": 0.26, "states": [{"charge": 0, "net_spin_μB": 1, "structure_in_HSE06": "One O lies between the sites, with 1 O at 1.31 Å and 1 In at 2.35 Å. One Al lies on a 5-fold site of Ga, with 4 O at 1.71 to 1.82 Å. A 4-fold site of O is empty, 1.05 Å from the O and 5.01 Å from the Al. A 5-fold site of Ga is empty, 1.45 Å from the O and 3.29 Å from the Al. The two empty sites are 1.94 Å apart. Those two atoms are 4.08 Å apart.", "relaxation_energy_eV": {"HSE06": 1.39, "DD-r²SCAN": 1.53, "HISS": 1.6, "r²SCAN": 0.69}, "phonon_energy_meV": {"HSE06": 24, "DD-r²SCAN": 26, "HISS": 30, "r²SCAN": 19}, "Huang_Rhys_factor": {"HSE06": 52.0, "DD-r²SCAN": 53.0, "HISS": 48.0, "r²SCAN": 27.0}}, {"charge": -1, "net_spin_μB": 0, "structure_in_HSE06": "One Al lies on a 5-fold site of Ga, with 4 O at 1.72 to 1.81 Å. A 5-fold site of Ga is empty, 3.27 Å from the Al. Of the host's other atoms, these have drawn together: O–O from 2.91 to 1.47 Å.", "relaxation_energy_eV": {"HSE06": 1.58, "DD-r²SCAN": 1.64, "HISS": 1.69, "r²SCAN": 1.36}, "phonon_energy_meV": {"HSE06": 24, "DD-r²SCAN": 26, "HISS": 31, "r²SCAN": 21}, "Huang_Rhys_factor": {"HSE06": 59.0, "DD-r²SCAN": 58.0, "HISS": 50.0, "r²SCAN": 57.0}}], "electron_capture": {"reaction": "Al_Ga–v_Ga(0) + e⁻ → Al_Ga–v_Ga(-1)", "centre": "neutral", "energy_released_eV": {"HSE06": 1.15, "DD-r²SCAN": 1.63, "HISS": 1.6, "r²SCAN": 0.98}, "barrier_on_the_curves_eV": {"HSE06": 0.03, "DD-r²SCAN": 0.0, "HISS": 0.0, "r²SCAN": 0.02}, "Marcus's_barrier_eV": {"HSE06": 0.02, "DD-r²SCAN": 0.0, "HISS": 0.0, "r²SCAN": 0.0}, "absorbed_light_that_frees_the_carrier_eV": {"HSE06": 2.55, "DD-r²SCAN": 3.16, "HISS": 3.19, "r²SCAN": 1.67}, "doubts_on_the_cross_section": "In HSE06 and r²SCAN the curves cross close to the minimum at which the coupling was taken, where a coupling that is linear in the move vanishes, so the cross-section may be off tenfold or more, mostly by being too small.", "direct_multiphonon_cross_section_at_300_K_cm²": {"HSE06": 2.8e-16, "r²SCAN": 5e-16}, "in_HSE06": {"coupling_eV_per_u½Å": 0.044, "coupling_taken_at": "Al_Ga–v_Ga(0)", "Sommerfeld_factor_at_300_K": 1.0, "coefficient_at_300_K_cm³_per_s": 6.5e-09, "cross_section_cm²": {"150 K": 2.3e-16, "450 K": 2.8e-16}, "its_activation_energy_near_300_K_eV": 0.0}}, "hole_capture": {"reaction": "Al_Ga–v_Ga(-1) + h⁺ → Al_Ga–v_Ga(0)", "centre": "attractive", "energy_released_eV": {"HSE06": 1.87, "DD-r²SCAN": 2.46, "HISS": 2.45, "r²SCAN": 0.81}, "barrier_rests_on_an_extended_curve_in": "HSE06, DD-r²SCAN, HISS and r²SCAN", "barrier_on_the_curves_eV": {"HSE06": 0.03, "r²SCAN": 0.0}, "Marcus's_barrier_eV": {"HSE06": 0.02, "DD-r²SCAN": 0.12, "HISS": 0.1, "r²SCAN": 0.01}, "emitted_light_eV": {"HSE06": 0.47, "DD-r²SCAN": 0.92, "HISS": 0.85, "r²SCAN": 0.12}, "its_width_at_0_K_eV": {"DD-r²SCAN": 0.47, "HISS": 0.53}, "doubts_on_the_cross_section": "The coupling along the line is very weak, as it is where symmetry forbids it, so other vibrations, or a band just past the edge, may carry the capture. An attractive centre often captures much faster through its hydrogen-like states.", "direct_multiphonon_cross_section_at_300_K_cm²": {"HSE06": 4.1e-15, "DD-r²SCAN": 4.6e-17, "HISS": 1.4e-16, "r²SCAN": 1.6e-14}, "its_range_among_the_hybrids_in_decades": 2.0, "in_HSE06": {"coupling_eV_per_u½Å": 0.0028, "coupling_taken_at": "Al_Ga–v_Ga(0)", "Sommerfeld_factor_at_300_K": 18.0, "coefficient_at_300_K_cm³_per_s": 3.3e-08, "cross_section_cm²": {"150 K": 6.1e-15, "450 K": 3.1e-15}, "its_activation_energy_near_300_K_eV": -0.02}}, "agreement_between_methods": {"the_level_lies": {"in the gap's upper half": "HSE06, DD-r²SCAN and HISS", "in the gap's lower half": "r²SCAN"}, "the_lower_barrier_on_the_curves_is": {"neither, within 0.05 eV or both too high": "HSE06 and r²SCAN", "the electron's": "DD-r²SCAN and HISS"}, "the_electron's_capture_is": {"not inverted": "HSE06, DD-r²SCAN, HISS and r²SCAN"}, "the_hole's_capture_is": {"inverted": "HSE06, DD-r²SCAN, HISS and r²SCAN"}, "range_of_λ_among_the_hybrids_as_percent_of_its_mean": 10}, "atoms_in_HSE06": {"orbital_that_takes_the_carrier": "By Löwdin's projections at x = 0.5 and one k-point, which can make like atoms differ, it has 41% on O2 (mostly p) and 41% on O1 (mostly p), and 0% on the half of the atoms that is furthest from the defect.", "bonds_and_near_distances_that_change_most_Å_from_0_to_-1": ["O3–O1 3.738 → 4.134", "In1–O1 2.350 → 2.112", "O8–O1 3.018 → 3.201", "O2–O1 1.305 → 1.472", "O7–O1 3.033 → 3.183", "Zn1–O12 2.004 → 2.113", "Zn2–O11 1.996 → 2.084", "Zn1–O2 2.128 → 2.043", "In2–O13 2.119 → 2.194"], "shortest_distances_between_a_vacancy's_neighbours_Å": ["O–O 1.31 → 1.47 (2.91 in the perfect crystal)", "O–O 3.03 → 3.18 (2.85 in the perfect crystal)", "O–O 3.02 → 3.20 (2.85 in the perfect crystal)", "O–O 3.08 → 3.14 (2.72 in the perfect crystal)", "O–O 3.07 → 3.16 (2.61 in the perfect crystal)", "O–O 3.08 → 3.15 (2.72 in the perfect crystal)"], "columns": "atom | place at x = 0, in Å from the defect's middle | move to x = 1, in Å | moments at x = 0 and 1, in μB | Bader charges likewise", "nearest_atoms": ["O1 | 0.08 0.08 1.11 | -0.10 -0.10 0.34 | 0.49 0.00 | -0.36 -0.72", "Al1 | 1.05 0.60 -2.82 | -0.02 -0.02 0.00 | 0.00 0.00 | 2.56 2.56", "O2 | 0.84 0.47 0.12 | -0.15 -0.09 0.10 | 0.41 0.00 | -0.44 -0.69", "O3 | -0.41 -0.25 -2.58 | -0.04 -0.02 -0.07 | 0.01 0.00 | -1.49 -1.50", "O4 | 1.18 0.67 -4.59 | 0.01 0.00 0.00 | 0.00 0.00 | -1.48 -1.48", "O5 | 2.52 -0.30 -2.26 | -0.03 0.00 -0.01 | 0.00 0.00 | -1.48 -1.48", "O6 | 1.03 2.33 -2.26 | -0.01 -0.03 0.00 | 0.00 0.00 | -1.48 -1.48", "O7 | -0.54 -2.46 -0.43 | -0.01 -0.06 -0.02 | 0.01 0.00 | -1.30 -1.30", "O8 | -2.41 0.76 -0.46 | -0.05 0.01 -0.01 | 0.00 0.00 | -1.30 -1.31", "In1 | 1.23 0.69 3.06 | -0.03 -0.01 -0.04 | 0.02 0.00 | 1.97 1.97", "In2 | -2.33 0.69 3.04 | 0.10 -0.01 -0.15 | 0.00 0.00 | 1.95 1.95", "In3 | -0.56 -2.39 3.06 | 0.04 0.09 -0.15 | 0.00 0.00 | 1.94 1.95", "O9 | -0.57 1.48 3.86 | -0.01 0.05 0.04 | 0.01 0.00 | -1.29 -1.30", "O10 | 1.01 -1.25 3.88 | 0.03 -0.03 0.04 | 0.00 0.00 | -1.29 -1.30", "Zn1 | 1.04 2.58 -0.03 | -0.05 -0.19 0.06 | 0.02 0.00 | 1.37 1.35", "Zn2 | 2.75 -0.41 0.01 | -0.17 0.04 0.05 | 0.01 0.00 | 1.36 1.35", "O11 | 4.42 0.64 -0.27 | -0.05 -0.01 -0.01 | 0.00 0.00 | -1.34 -1.34", "O12 | 2.79 3.52 -0.30 | -0.03 -0.03 -0.01 | 0.00 0.00 | -1.34 -1.34", "O13 | -3.93 1.61 4.08 | 0.07 -0.03 -0.04 | 0.00 0.00 | -1.33 -1.34"]}, "curves_in_HSE06": {"columns": "x | Q in u½Å | the cell's energy in eV above its own minimum, of Al_Ga–v_Ga(0) | of Al_Ga–v_Ga(-1). Brackets mark a point that the curve leaves out, as one charge's electrons are changing their state there or before it, and a dash one that wasn't obtained.", "points": ["-1.38 | -6.18 | 2.582 | –", "-1.01 | -4.52 | 1.396 | (4.243)", "-0.66 | -2.97 | 0.603 | 3.214", "-0.33 | -1.47 | 0.146 | 2.242", "0.00 | 0.00 | 0.000 | 1.317", "0.25 | 1.12 | 0.082 | 0.749", "0.50 | 2.24 | 0.321 | 0.336", "0.75 | 3.36 | 0.697 | 0.085", "1.00 | 4.48 | (1.133) | 0.000", "1.32 | 5.92 | (1.457) | 0.144", "1.65 | 7.41 | – | 0.606", "1.99 | 8.90 | – | 1.407", "2.33 | 10.45 | – | 2.605"]}, "host_crystal": {"primitive_cell_Å": ["6.6346 0.0248 0.0275", "-1.6479 2.8543 0.0000", "1.6985 0.9806 8.6074"], "supercell_matrix": [[-2, -3, 1], [0, 3, -1], [-1, -3, -1]], "nearest_image_Å": 13.2, "means_over_directions_in_r²SCAN": {"optical_permittivity": 4.05, "static_permittivity": 11.9, "mean_longitudinal_optical_phonon_meV": 70}, "masses_of_one_band_and_valley_in_HSE06": {"electron": {"density_of_states": 0.25, "harmonic_mean": 0.25}, "hole": {"density_of_states": 2.1, "harmonic_mean": 1.7}}}, "notes_on_the_results": {"notes_with_values_in_HSE06_unless_they_name_another_method": ["In r²SCAN the search's lowest Al_Ga–v_Ga(0) had a net spin of 3 μB, but that method's values here are at HSE06's spin.", "Al_Ga–v_Ga(-1) is never the lowest charge (a negative U), by at least 0.22 eV: 0 and -2 are equal at 1.65 eV from the valence band's edge.", "In r²SCAN the search's lowest Al_Ga–v_Ga(-1) had a net spin of 2 μB, but that method's values here are at HSE06's spin.", "In HSE06 and r²SCAN the carrier changes its orbital on the defect between the minima. The curves keep to one orbital, so barriers beyond that change are less sure."]}, "run_times": ["HSE06 relaxation and search for lower electronic states in our DFT code, 3 runs (167 atoms): 24 to 52 s each on one H100.", "HSE06 in our DFT code: both charges' relaxations, the points of both curves, and the searches for lower electronic states (167 atoms): 253 s on one H100.", "HSE06 relaxation of the perfect supercell, and band edges in the primitive cell, in our DFT code (168 atoms): 20 s on one H200.", "HSE06 electron–phonon couplings with the band edges in our DFT code (167 atoms): 199 s on one H100.", "DD-r²SCAN in our DFT code: both charges' relaxations, the points of both curves, and the searches for lower electronic states (167 atoms): 344 s on one H100.", "DD-r²SCAN relaxation of the perfect supercell, and band edges in the primitive cell, in our DFT code (168 atoms): 27 s on one H200.", "HISS in our DFT code: both charges' relaxations, the points of both curves, and the searches for lower electronic states (167 atoms): 354 s on one H100.", "HISS relaxation of the perfect supercell, and band edges in the primitive cell, in our DFT code (168 atoms): 41 s on one H200.", "r²SCAN in our DFT code: both charges' relaxations, the points of both curves, and the searches for lower electronic states (167 atoms): 1,608 s on 32 vCPUs (AMD EPYC 9755).", "r²SCAN relaxation of the perfect supercell, and band edges in the primitive cell, in our DFT code (168 atoms): 18 s on 32 vCPUs (AMD EPYC)."]}